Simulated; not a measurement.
{"series": "Atoms on a site of W, beside C on a site of S, in monolayer WS₂", "what_changes": "what is put in", "about": "These values are gathered from the members' own records, and the series may have further members that aren't given here. A pair of members is compared in the methods that have both. The methods disagree on it if two put it in opposite orders, each by more than any stated margin, and it's otherwise too close to tell if one is within that margin. Signs are counted likewise. A percentage is null where the mean size is within the margin. Agreement between methods doesn't show that they're right.", "quantities": [{"quantity": "the neutral defect's formation energy, with every element from its own phase, in eV", "methods_and_checks": ["Plane-wave DFT, of single defects or pairs in free-standing monolayers, in cells of 72 to 252 sites at Γ, with no spin–orbit coupling. Each charge's lowest shape and spin was searched for, and charged cells are corrected to a lone defect. HSE06, r²SCAN+rVV10 and rev-vdW-DF2 are relaxed on their own lattices. The screened hybrid, whose exact exchange follows the sheet's screening, is a single point on HSE06's structure. X_Y is X on a site of Y, v a vacancy, ad an adatom and i an interstitial. The levels missed their lab check, by about 15% of the gap against 12 that were measured on substrates, and ordered those no better than chance. HSE06's type of doping was right in 24 of 26 cases. No formation energy was checked against a measurement."], "members": [{"member": "V_W–C_S", "note": "Its reservoir is a metal that HSE06 suits poorly.", "HSE06": 3.72, "r²SCAN+rVV10": 3.62, "rev-vdW-DF2": 3.64}, {"member": "Nb_W–C_S", "HSE06": 3.4, "r²SCAN+rVV10": 3.21, "rev-vdW-DF2": 3.23}], "agreement": {"margin": 0.1, "all methods": {"on_each_member's_sign": {"agree": 2, "disagree": 0}, "on_each_pair's_order": {"agree": 1, "disagree": 0}}, "r²SCAN+rVV10 against HSE06": {"on_each_member's_sign": {"agree": 2, "disagree": 0}, "on_each_pair's_order": {"agree": 1, "disagree": 0}, "mean_difference": -0.145, "mean_absolute_difference_as_percent_of_the_mean_size": 4.1, "mean_absolute_difference_in_changes_between_members_as_percent_of_their_mean_size": 28.1}, "rev-vdW-DF2 against HSE06": {"on_each_member's_sign": {"agree": 2, "disagree": 0}, "on_each_pair's_order": {"agree": 1, "disagree": 0}, "mean_difference": -0.125, "mean_absolute_difference_as_percent_of_the_mean_size": 3.5, "mean_absolute_difference_in_changes_between_members_as_percent_of_their_mean_size": 28.1}}}, {"quantity": "the (+1/0) level, in eV above the middle of each method's own gap", "methods_and_checks": ["Plane-wave DFT, of single defects or pairs in free-standing monolayers, in cells of 72 to 252 sites at Γ, with no spin–orbit coupling. Each charge's lowest shape and spin was searched for, and charged cells are corrected to a lone defect. HSE06, r²SCAN+rVV10 and rev-vdW-DF2 are relaxed on their own lattices. The screened hybrid, whose exact exchange follows the sheet's screening, is a single point on HSE06's structure. X_Y is X on a site of Y, v a vacancy, ad an adatom and i an interstitial. The levels missed their lab check, by about 15% of the gap against 12 that were measured on substrates, and ordered those no better than chance. HSE06's type of doping was right in 24 of 26 cases. No formation energy was checked against a measurement."], "members": [{"member": "V_W–C_S", "note": "HSE06's gap is 2.36 eV.", "HSE06": -1.21, "screened hybrid": -1.2, "r²SCAN+rVV10": -1.16, "rev-vdW-DF2": -1.18}, {"member": "Nb_W–C_S", "note": "HSE06's gap is 2.36 eV.", "HSE06": -1.27, "screened hybrid": -1.26, "r²SCAN+rVV10": -1.19, "rev-vdW-DF2": -1.16}], "agreement": {"margin": 0.1, "all methods": {"on_each_member's_sign": {"agree": 2, "disagree": 0}, "on_each_pair's_order": {"agree": 0, "disagree": 0, "too_close_to_tell": 1}}, "screened hybrid against HSE06": {"on_each_member's_sign": {"agree": 2, "disagree": 0}, "on_each_pair's_order": {"agree": 0, "disagree": 0, "too_close_to_tell": 1}, "mean_difference": 0.01, "mean_absolute_difference_as_percent_of_the_mean_size": 0.8, "mean_absolute_difference_in_changes_between_members_as_percent_of_their_mean_size": null}, "r²SCAN+rVV10 against HSE06": {"on_each_member's_sign": {"agree": 2, "disagree": 0}, "on_each_pair's_order": {"agree": 0, "disagree": 0, "too_close_to_tell": 1}, "mean_difference": 0.065, "mean_absolute_difference_as_percent_of_the_mean_size": 5.2, "mean_absolute_difference_in_changes_between_members_as_percent_of_their_mean_size": null}, "rev-vdW-DF2 against HSE06": {"on_each_member's_sign": {"agree": 2, "disagree": 0}, "on_each_pair's_order": {"agree": 0, "disagree": 0, "too_close_to_tell": 1}, "mean_difference": 0.07, "mean_absolute_difference_as_percent_of_the_mean_size": 5.6, "mean_absolute_difference_in_changes_between_members_as_percent_of_their_mean_size": null}}}, {"quantity": "the (0/-1) level, in eV above the middle of each method's own gap", "methods_and_checks": ["Plane-wave DFT, of single defects or pairs in free-standing monolayers, in cells of 72 to 252 sites at Γ, with no spin–orbit coupling. Each charge's lowest shape and spin was searched for, and charged cells are corrected to a lone defect. HSE06, r²SCAN+rVV10 and rev-vdW-DF2 are relaxed on their own lattices. The screened hybrid, whose exact exchange follows the sheet's screening, is a single point on HSE06's structure. X_Y is X on a site of Y, v a vacancy, ad an adatom and i an interstitial. The levels missed their lab check, by about 15% of the gap against 12 that were measured on substrates, and ordered those no better than chance. HSE06's type of doping was right in 24 of 26 cases. No formation energy was checked against a measurement."], "members": [{"member": "V_W–C_S", "note": "HSE06's gap is 2.36 eV.", "HSE06": -0.2, "screened hybrid": -0.2, "r²SCAN+rVV10": -0.2, "rev-vdW-DF2": -0.28}, {"member": "Nb_W–C_S", "note": "HSE06's gap is 2.36 eV.", "HSE06": -0.36, "screened hybrid": -0.33, "r²SCAN+rVV10": -0.3, "rev-vdW-DF2": -0.32}], "agreement": {"margin": 0.1, "all methods": {"on_each_member's_sign": {"agree": 2, "disagree": 0}, "on_each_pair's_order": {"agree": 0, "disagree": 0, "too_close_to_tell": 1}}, "screened hybrid against HSE06": {"on_each_member's_sign": {"agree": 2, "disagree": 0}, "on_each_pair's_order": {"agree": 1, "disagree": 0}, "mean_difference": 0.015, "mean_absolute_difference_as_percent_of_the_mean_size": 5.4, "mean_absolute_difference_in_changes_between_members_as_percent_of_their_mean_size": 18.7}, "r²SCAN+rVV10 against HSE06": {"on_each_member's_sign": {"agree": 2, "disagree": 0}, "on_each_pair's_order": {"agree": 0, "disagree": 0, "too_close_to_tell": 1}, "mean_difference": 0.03, "mean_absolute_difference_as_percent_of_the_mean_size": 10.7, "mean_absolute_difference_in_changes_between_members_as_percent_of_their_mean_size": 37.5}, "rev-vdW-DF2 against HSE06": {"on_each_member's_sign": {"agree": 2, "disagree": 0}, "on_each_pair's_order": {"agree": 0, "disagree": 0, "too_close_to_tell": 1}, "mean_difference": -0.02, "mean_absolute_difference_as_percent_of_the_mean_size": 21.4, "mean_absolute_difference_in_changes_between_members_as_percent_of_their_mean_size": 75.0}}}]}